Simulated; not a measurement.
{"formula": "Ti5Ge2Sb2", "space_group": "Cmce", "property": "orbital make-up of the electronic states", "method": {"name": "r²SCAN, with Löwdin's projections of the states", "program": "our DFT code", "known_error": "In our tests on 61 crystals, our DFT code and VASP agreed within 0.05 eV on a centre and 1 point on a share nine times in ten, but another choice of orbitals often changes a share by 10 to 60% of itself, and typically moves a centre by 0.1 eV, or by 0.3 for an early metal's d and 0.7 for a metal's p."}, "notes": ["Our DFT code projects the states on free atoms' orbitals, made orthogonal by Löwdin's method, and our own script averages over energy, so counts and shares are approximate.", "A shell's centre is the mean energy of the middle 80% of its filled states, over all its element's atoms, and its marks are the means around their 10% and 90% points. Its count includes its share of the bonds, so a formally empty shell has one too.", "Energies are from the Fermi level, and states are counted down to −17 eV. A shell may have gaps between its marks, so its centre is a mean and needn't be a level. Weight in a distant band can pull a mark far out, and the centre too.", "Densities of states are of both spins, and are converged to about 5%, except beside narrow peaks and in dips. Those at the Fermi level are averaged over about 0.1 eV, so beside a steep edge they take in its tail.", "The rest of the states lies in shells that aren't named, such as most elements' outer s, or in no orbital, as between the atoms. Most metals' empty p shells aren't projected on, so their neighbours' counts and shares take in part of that weight.", "These states are calculated without spin–orbit coupling, which would split Sb 5p."], "structure": {"cell": {"a": 13.487, "b": 6.966, "c": 6.902}, "sites": [["Ti", "4a", 0, 0, 0], ["Ti", "16g", 0.1247, 0.1601, 0.3349], ["Ge", "8f", 0, 0.1348, 0.6329], ["Sb", "8d", 0.2069, 0, 0]], "relaxed_in": "r²SCAN", "starting_structure": "a calculated one from the Alexandria database"}, "values": {"filled_shells": {"Ti 3d": {"electrons_per_atom": 3.0, "centre_eV": -1.82, "lower_mark_eV": -5.2, "upper_mark_eV": -0.3}, "Ge 4s": {"electrons_per_atom": 1.4, "centre_eV": -9.43, "lower_mark_eV": -11.0, "upper_mark_eV": -6.6}, "Ge 4p": {"electrons_per_atom": 3.2, "centre_eV": -3.46, "lower_mark_eV": -6.3, "upper_mark_eV": -1.9}, "Sb 5s": {"electrons_per_atom": 1.6, "centre_eV": -10.2, "lower_mark_eV": -11.2, "upper_mark_eV": -7.5}, "Sb 5p": {"electrons_per_atom": 3.7, "centre_eV": -3.54, "lower_mark_eV": -5.4, "upper_mark_eV": -1.7}}, "states_at_the_fermi_level_per_eV_per_atom": 0.56, "mean_states_per_eV_per_atom_in_ranges_from_the_fermi_level": {"−1.5 to 0 eV": 0.63, "−0.3 to 0 eV": 0.52, "0 to 0.3 eV": 0.73, "0 to 1.5 eV": 1.0}, "shares_at_the_fermi_level_percent": {"Ti 3d": 88, "Sb 5p": 3, "Ge 4p": 3, "the rest": 5}, "states_at_the_fermi_level_per_eV_per_atom_of_its_element": {"Ti 3d": 0.89, "Ge 4s": 0.007, "Ge 4p": 0.075, "Sb 5s": 0.006, "Sb 5p": 0.084}}, "ground_state": {"method": "r²SCAN", "program": "our DFT code", "energy_above_hull_meV_per_atom": 0, "magnetic_order": "none"}, "notes_on_the_results": {"notes": ["Within 1.5 eV of the Fermi level the density of states, per eV and atom and averaged over about 0.1 eV, is highest (1.32) at +1.10 eV. Within 1.5 eV of the Fermi level it is lowest (0.29) at −1.05 eV."]}, "run_times": {"this_property": ["Our DFT code, r²SCAN single point with density of states (18 atoms, 180 k-points, 1,210-point k-mesh for the density of states): 93 s on 16 vCPUs (Intel Xeon)."]}}